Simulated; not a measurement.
{"formula": "AgGaGeS4", "space_group": "I-4", "property": "point defect", "of": {"defect": "Sr on Ag's site"}, "method": {"name": "HSE06 supercell at one k-point, with the atoms held where r²SCAN left them after a search in PBEsol, and corrected for its size", "program": "VASP 6.6.1, with our DFT code for the band gap and the permittivities, and pydefect 0.10.1 for the correction"}, "notes": ["Charges from +1 to −3 were calculated, in a supercell of 56 atoms whose images lie 11.5 Å apart. There, at one mean-value k-point, away from Γ, VASP relaxed 20 defect structures with PBEsol, and then, with r²SCAN, the best at each charge that the defect held. A relaxation stops, often at its first step in the second functional, once it is predicted to gain under 4 meV more in the first or 8 meV in the second, and that gain is counted. One that runs out of steps may have up to 50 meV left. The size correction (after Kumagai and Oba) uses a static permittivity of 8.4 to 8.8 by axis.", "VASP then ran HSE06 on six of the defect's structures and on the perfect cell, with the atoms held. Those are the states that were stable in r²SCAN or might become so, and the hybrid hasn't tested any other charge. The valence-band top is the perfect cell's highest level, moved by r²SCAN's step from its k-point to the true top, and the gap of 3.1 eV is HSE06's by our DFT code.", "This Sr has its usual valence at a charge of +1, so at −1 the last electrons may be trapped on the host's atoms beside it. Only the nearest neighbours are listed, so longer bonds may be left out.", "The remaining notes are on the crystal's structure and ground state.", "r²SCAN puts Cu's and Ag's filled d levels too high, so such a compound's gap is typically 0.6 to 1.1 eV too narrow, and can close."], "caution": "Some of these results are doubtful; see the notes after them.", "structure": {"cell": {"a": 5.737, "c": 9.675}, "sites": [["Ag", "2a", 0, 0, 0], ["Ga", "2b", 0, 0, 0.5], ["Ge", "2c", 0, 0.5, 0.25], ["S", "8g", 0.2187, 0.2435, 0.3646]], "relaxed_in": "r²SCAN", "starting_structure": "a calculated one from the Alexandria database"}, "values": {"host_band_gap_eV": 3.07, "stable_charges": null, "transition_levels": [{"charges": "+1/-1", "above_valence_band_eV": null, "below_conduction_band_eV": null}]}, "ground_state": {"method": "r²SCAN", "program": "our DFT code", "energy_above_hull_meV_per_atom": 0, "magnetic_order": "none"}, "notes_on_the_results": {"notes": ["As the Fermi level rises through the gap, the defect's charge seems to go from +1 to −1. (+1/−1) isn't settled: at a charge of 0, the study in r²SCAN, with self-interaction taken out, traps its electron, and the hybrid binds it less than that study does, and by under 0.6 eV if at all, on a structure from that study. Whatever that state's energy, the charges +1 and −1 cross 2.37 eV above the valence-band top and 0.70 eV below the conduction-band bottom, so the donor level is at least that deep. The charge of −1 may not be stable at all, since the state at a charge of 0 may lie lower.", "Counting from the valence-band top, the study from r²SCAN's energies, in the same gap, has (+1/0) at 2.21 eV; (0/−1) at 2.31 eV; (−1/−3) at 2.95 eV. That study's energy at a charge of 0 isn't plain r²SCAN's, whose self-interaction tends to spread a carrier. The trapped electron's energy is taken from its orbital, as calculated in the same structure without that carrier. Not all of that study's levels are settled.", "At a charge of +1, it has 4 S at 2.76 to 2.86 Å, where Ag had 4 S at 2.55 Å, and lies 0.4 Å off the site. At a charge of −1, it has 5 S at 2.72 to 3.09 Å, where Ag had 4 S at 2.55 Å, and lies 0.7 Å off the site, and 3 S atoms have moved 0.6 to 0.8 Å off their sites.", "With self-interaction taken out, the study in r²SCAN traps an electron 0.86 eV from the conduction-band bottom, at a charge of 0. Methods can differ by half an eV or more on such a carrier, even on one structure.", "At a charge of −3 at least one starting structure didn't settle, or rearranged the whole cell, and is left out.", "These further numbers aren't settled. A state at a charge of 0 isn't counted, since a carrier is bound less than in r²SCAN with its self-interaction taken out. If it is counted, then by HSE06's own states, at +1, 0, −1, −2 and −3, the metastable (+1/0) lies 0.50 eV below the conduction-band bottom.", "HSE06 often makes so wide a gap too narrow, by a few tenths of an eV or, in the widest, by over 2 eV, so levels may lie further from one edge or both than is given, and one just inside the true gap may be missed.", "The remaining notes are on the crystal's structure and ground state.", "Learned potentials relaxed some other structures of this formula and put them higher, and DFT didn't calculate them, so one may still be lower."], "on_the_method": {"known_error": "Twenty donors' levels were 0.13 eV from measured ones on average, but the eight deeper than 0.1 eV were 0.3 off and the worst 1.2."}}, "run_times": {"this_property": ["Our DFT code, r²SCAN single point (7 atoms, 4×4×4 k-mesh): 5 s on 4 vCPUs (AMD EPYC).", "Our DFT code, HSE06 single point with band energies (7 atoms, 4×4×4 k-mesh, bands at 3 k-points): 47 s on 16 vCPUs (AMD EPYC).", "Our DFT code, r²SCAN single point with band energies (7 atoms, 5×5×5 k-mesh, bands at 4 k-points): 8 s on 4 vCPUs (AMD EPYC).", "Our DFT code, r²SCAN DFPT Γ-point phonons, permittivity and Born charges with their ground state (7 atoms, 5×5×5 k-mesh, further k-points of its own for the field's response): 24 s on 16 vCPUs (AMD EPYC).", "pydefect, finite-size charge corrections, 34 runs: 2 to 4 s each on 4 vCPUs, summing to 78 s.", "Its runs, timed or not, include those on the perfect crystal, and the semilocal search for the defect's structures."]}}